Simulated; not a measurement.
{"material": "Cu(111) on MgGa₂O₄(001) (spinel structure)", "family": "metal films on oxides and halides", "design": {"metal": "Cu(111)", "substrate": "MgGa2O4(001)"}, "interface": "Cu(111) on MgGa₂O₄(001) (spinel structure)", "metal_structure": "fcc", "model": "A clean film on a clean face, at 0 K. It is strained to a common cell with at least six of its atoms to a layer, and never to a smaller one or a multiple of that, even where the two lattices match, so it usually meets the face at many different sites. The work of adhesion is the work to part them, or twice the metal's surface energy if that is less. The contact angle follows from it by the Young–Dupré equation.", "method": "r²SCAN+rVV10 with PAW at 450 eV, in the DFT code. The learned potential PET-MAD searched for the face's reconstruction and the film's placing, and DFT relaxed the lowest that it found, with the ceramic's lower half held and the film's outer layers rigid. There is no dipole correction. Each material's crystal and surface energy, and an insulator's band edges, were calculated once beforehand, and aren't among this design's timed runs.", "check_against_measurements": {"summary": "The work of adhesion was compared with published wetting, mostly read at second hand (Harding 1970, Ogino 1973, Li 1992, Gladkikh 2015, and others). Nearly all is of liquid drops, whose works were divided by 0.78, the median ratio of the liquids' measured tensions to the calculated surface energies. On 46 pairs, changes were 0.73 J/m² off, against 0.84 for predicting none, but changes of substrate alone were no better than predicting none, and Fe, Co and Ni on silica came out about 1 J/m² too low. So the least change is supported only for a change of metal. A single contact angle, fitted to all pairs, does better, at 0.60. Pairs that reacted in the laboratory were left out, though some are allowed here, such as Ti on MgO. The angle was not scored, and the height and the barrier are unchecked. Three pairs that were found later, on Y₂O₃ and BaTiO₃, were missed by 0.4 to 0.6 J/m², and leave those figures nearly as they are. Only 16 of the listed crystals were compared, so the rest are unchecked, as are films of Sb, Bi and compounds.", "properties": {"work of adhesion": {"bar": "missed, with an error in a change of 0.73 J/m² where at most 0.45 was allowed, and 73% of signs right where 80% were needed", "least_change_taken_as_resolved": "0.8 J/m²"}}, "failed": {"a work of adhesion's change between two substrates": "an error in a change of 0.68 J/m², against a bar of 0.45 and 0.60 for predicting no change"}}, "known_limit": "The work to part is the strained film's, while the metal's surface energy is the unstrained one. The contact angle, the cap on the work of adhesion and any interface energy therefore mix the two, and may be biased where the strain changes the film's area by over 5%, as it does in this cell. The size of that bias wasn't calculated.", "warnings": ["This face is polar, so half of its outermost plane was moved to the slab's other side. A real one may be compensated otherwise."], "work_of_adhesion_J_per_m2": 0.82, "work_to_part_J_per_m2": 0.82, "work_to_part_before_sides_relax_J_per_m2": 1.06, "work_to_part_by_PET_MAD_J_per_m2": 0.54, "contact_angle_degrees": 124, "metal_surface_energy_J_per_m2": 1.85, "ceramic_surface_energy_mean_of_both_faces_J_per_m2": 1.37, "first_layer_above_highest_ceramic_atom_angstrom": 2.36, "first_layer_to_nearest_ceramic_atom": {"Cu–Mg": {"least_angstrom": 2.88, "mean_angstrom": 3.52}, "Cu–O": {"least_angstrom": 2.05, "mean_angstrom": 2.78}, "Cu–Ga": {"least_angstrom": 2.74, "mean_angstrom": 3.18}}, "in_the_top_angstrom_of_a_cell_of_the_bare_face": "8 O, 3 Mg and 4 Ga", "area_angstrom2": 138.4, "film_principal_strains": [-0.0461, -0.0559], "angle_as_laid_between_film_shortest_in_plane_bond_and_face_shortest_repeat_degrees": 0.0, "k_mesh": [3, 2, 1], "electron_barrier_with_HSE06_edges_eV": 1.76, "ceramic_HSE06_gap_on_its_mesh_eV": 5.2, "barrier_range_over_the_middle_atoms_eV": 0.41, "barrier_definition": "The bulk's HSE06 conduction edge, lined up on the electrostatic potential at the slab's middle atoms, less the slab's r²SCAN+rVV10 Fermi level. The range is the span of those atoms' line-ups. That span is between single sites of a thin, relaxed slab, and isn't the mean's error. In 173 test designs the innermost atoms alone moved the mean by at most about 0.25 eV.", "bulk_HSE06_and_r2SCAN_edges_seconds_on_16_CPUs": 27, "structure_relaxed_by_PET_MAD": {"cell_angstrom": [[5.883, 5.883, 0.0], [-11.766, 11.766, 0.0], [0.0, 0.0, 26.326]], "elements": ["Mg", "Mg", "O", "O", "O", "O", "O", "O", "O", "O", "Ga", "Ga", "Ga", "Ga", "Ga", "Ga", "Ga", "Ga", "O", "O", "O", "O", "O", "O", "O", "O", "Mg", "Mg", "Mg", "Mg", "O", "O", "O", "O", "O", "O", "O", "O", "Ga", "Ga", "Ga", "Ga", "Ga", "Ga", "Ga", "Ga", "O", "O", "O", "O", "O", "O", "O", "O", "Mg", "Mg", "Mg", "Mg", "O", "O", "O", "O", "O", "O", "O", "O", "Ga", "Ga", "Ga", "Ga", "Ga", "Ga", "Ga", "Ga", "O", "O", "O", "O", "O", "O", "O", "O", "Mg", "Mg", "Mg", "Mg", "O", "O", "O", "O", "O", "O", "O", "O", "Ga", "Ga", "Ga", "Ga", "Ga", "Ga", "Ga", "Ga", "O", "O", "O", "O", "O", "O", "O", "O", "Mg", "Mg", "Cu", "Cu", "Cu", "Cu", "Cu", "Cu", "Cu", "Cu", "Cu", "Cu", "Cu", "Cu", "Cu", "Cu", "Cu", "Cu", "Cu", "Cu", "Cu", "Cu", "Cu", "Cu", "Cu", "Cu", "Cu", "Cu", "Cu", "Cu", "Cu", "Cu", "Cu", "Cu", "Cu", "Cu", "Cu", "Cu", "Cu", "Cu", "Cu", "Cu", "Cu", "Cu", "Cu", "Cu", "Cu", "Cu", "Cu", "Cu", "Cu", "Cu", "Cu", "Cu", "Cu", "Cu", "Cu", "Cu", "Cu", "Cu", "Cu", "Cu", "Cu", "Cu", "Cu", "Cu", "Cu", "Cu", "Cu", "Cu", "Cu", "Cu", "Cu", "Cu", "Cu", "Cu", "Cu", "Cu", "Cu", "Cu", "Cu", "Cu", "Cu", "Cu", "Cu", "Cu", "Cu", "Cu", "Cu", "Cu", "Cu", "Cu", "Cu", "Cu", "Cu", "Cu", "Cu", "Cu", "Cu", "Cu", "Cu", "Cu", "Cu", "Cu", "Cu", "Cu", "Cu", "Cu", "Cu", "Cu", "Cu", "Cu", "Cu", "Cu"], "positions_angstrom": [[-1.439, 1.466, 5.757], [-7.322, 7.349, 5.757], [0.004, 5.614, 5.52], [-5.879, 11.498, 5.52], [-0.006, 11.727, 5.5], [-5.889, 17.61, 5.5], [0.004, 2.979, 5.5], [-5.88, 8.862, 5.5], [-0.006, 9.092, 5.522], [-5.889, 14.975, 5.522], [-7.309, 16.177, 5.784], [-1.426, 10.294, 5.784], [-1.409, 4.402, 5.764], [-7.292, 10.286, 5.764], [1.422, 4.412, 5.784], [-4.461, 10.296, 5.784], [1.407, 10.305, 5.764], [-4.476, 16.188, 5.764], [3.06, 5.731, 5.735], [-2.824, 11.614, 5.735], [-3.066, 5.73, 5.709], [-8.949, 11.613, 5.709], [2.822, 3.096, 5.731], [-3.061, 8.98, 5.731], [-2.819, 3.093, 5.712], [-8.702, 8.976, 5.712], [1.44, 1.476, 5.753], [-4.443, 7.359, 5.753], [-0.002, 7.354, 6.497], [-5.885, 13.237, 6.497], [1.621, 4.428, 7.716], [-4.262, 10.312, 7.716], [-4.273, 4.397, 7.688], [-10.156, 10.281, 7.688], [4.261, 4.395, 7.716], [-1.622, 10.278, 7.716], [-1.611, 4.428, 7.688], [-7.494, 10.312, 7.688], [-8.793, 14.712, 7.816], [-2.91, 8.828, 7.816], [2.905, 8.835, 7.774], [-2.978, 14.718, 7.774], [-2.906, 5.873, 7.773], [-8.789, 11.756, 7.773], [2.908, 5.879, 7.814], [-2.975, 11.763, 7.814], [-1.558, 7.348, 7.798], [-7.441, 13.232, 7.798], [4.197, 7.361, 7.781], [-1.686, 13.244, 7.781], [-4.199, 7.348, 7.779], [-10.082, 13.231, 7.779], [1.556, 7.36, 7.799], [-4.328, 13.243, 7.799], [-0.0, 10.296, 8.787], [-5.883, 16.179, 8.787], [-0.0, 4.412, 8.787], [-5.883, 10.296, 8.787], [-2.938, 8.617, 9.79], [-8.83, 14.495, 9.803], [2.938, 8.72, 9.747], [-2.943, 14.615, 9.76], [-2.934, 5.993, 9.75], [-8.823, 11.866, 9.763], [2.939, 6.092, 9.803], [-2.949, 11.986, 9.811], [-10.31, 13.212, 9.729], [-4.42, 7.328, 9.726], [1.455, 7.38, 9.77], [-4.436, 13.268, 9.777], [-1.444, 7.33, 9.76], [-7.336, 13.211, 9.776], [-1.455, 1.493, 9.729], [-7.344, 7.391, 9.731], [-0.019, 2.8, 9.925], [-5.887, 8.684, 9.927], [0.022, 8.694, 9.937], [-5.865, 14.58, 9.941], [0.022, 0.145, 9.909], [-5.858, 6.035, 9.902], [-0.023, 6.008, 9.937], [-5.91, 11.889, 9.949], [2.955, 5.9, 11.837], [-2.948, 11.821, 11.857], [-2.962, 4.41, 10.914], [-8.838, 10.298, 10.978], [-1.347, 7.475, 11.82], [-7.224, 13.342, 11.832], [-1.332, 1.371, 11.837], [-7.206, 7.273, 11.833], [1.329, 1.565, 11.881], [-4.51, 7.454, 11.852], [1.344, 7.255, 11.82], [-4.548, 13.148, 11.855], [-5.844, 17.636, 11.872], [-0.025, 11.709, 11.846], [0.027, 5.831, 11.882], [-5.942, 11.762, 11.904], [-0.058, 2.933, 11.895], [-5.917, 8.828, 11.885], [0.06, 8.849, 11.9], [-5.846, 14.725, 11.908], [1.404, 4.386, 12.087], [-4.494, 10.314, 12.095], [1.279, 10.315, 12.033], [-4.638, 16.184, 12.036], [-1.407, 10.316, 12.003], [-7.327, 16.193, 12.099], [-1.293, 4.419, 12.001], [-7.161, 10.272, 12.086], [-2.934, 8.937, 11.779], [2.934, 2.936, 11.821], [-0.617, 18.195, 14.577], [-3.591, 15.272, 14.527], [-5.901, 14.627, 14.641], [-2.327, 19.898, 14.586], [-2.946, 17.592, 14.632], [-5.26, 16.963, 14.534], [-7.57, 16.321, 14.236], [-4.062, 21.647, 14.33], [-4.63, 19.287, 14.326], [-6.965, 18.657, 14.466], [-9.275, 18.017, 14.678], [-5.78, 23.325, 14.666], [-6.341, 20.962, 14.657], [-8.64, 20.337, 14.617], [-10.947, 19.71, 14.522], [-7.334, 24.974, 13.853], [-7.931, 22.569, 13.866], [-10.245, 22.077, 14.379], [-12.614, 21.37, 14.494], [-9.0, 26.486, 14.716], [-9.752, 24.391, 13.72], [-11.945, 23.685, 14.651], [-14.279, 23.021, 14.659], [1.125, 16.474, 14.268], [-11.335, 25.965, 14.647], [-1.876, 13.566, 14.426], [-4.202, 12.956, 14.432], [-1.266, 15.907, 14.26], [0.721, 17.895, 16.595], [-2.215, 14.97, 16.528], [-4.543, 14.327, 16.67], [-0.992, 19.581, 16.706], [-1.604, 17.262, 16.66], [-3.931, 16.635, 16.678], [-6.252, 16.023, 16.637], [-2.674, 21.306, 16.511], [-3.308, 18.969, 16.66], [-5.601, 18.346, 16.569], [-7.909, 17.699, 16.639], [-4.379, 22.946, 16.688], [-4.975, 20.659, 16.615], [-7.302, 20.011, 16.698], [-9.625, 19.389, 16.699], [-6.087, 24.636, 16.663], [-6.729, 22.364, 16.696], [-8.961, 21.741, 16.585], [-11.267, 21.075, 16.576], [-7.7, 26.264, 16.692], [-8.385, 24.01, 15.763], [-10.597, 23.376, 16.644], [-12.947, 22.713, 16.704], [-9.395, 27.966, 16.669], [-9.988, 25.625, 16.736], [-12.327, 25.042, 16.701], [-2.864, 12.659, 16.625], [0.083, 15.603, 16.561], [-3.845, 11.677, 18.77], [-0.904, 14.619, 18.77], [-3.215, 13.988, 18.77], [-5.526, 13.358, 18.77], [-0.273, 16.93, 18.77], [-2.584, 16.3, 18.77], [-4.896, 15.669, 18.77], [-7.207, 15.039, 18.77], [-1.954, 18.611, 18.77], [-4.266, 17.981, 18.77], [-6.577, 17.35, 18.77], [-8.888, 16.72, 18.77], [-3.635, 20.292, 18.77], [-5.946, 19.662, 18.77], [-8.258, 19.031, 18.77], [-10.569, 18.401, 18.77], [-5.316, 21.973, 18.77], [-7.627, 21.342, 18.77], [-9.938, 20.712, 18.77], [-12.25, 20.082, 18.77], [-6.997, 23.654, 18.77], [-9.308, 23.023, 18.77], [-11.619, 22.393, 18.77], [-13.931, 21.763, 18.77], [-8.678, 25.334, 18.77], [-10.989, 24.704, 18.77], [-13.3, 24.074, 18.77], [-10.359, 27.015, 18.77], [-0.624, 18.261, 20.826], [-3.565, 15.319, 20.826], [-5.876, 14.689, 20.826], [-2.304, 19.942, 20.826], [-2.935, 17.63, 20.826], [-5.246, 17.0, 20.826], [-7.557, 16.37, 20.826], [-3.985, 21.622, 20.826], [-4.616, 19.311, 20.826], [-6.927, 18.681, 20.826], [-9.238, 18.051, 20.826], [-5.666, 23.303, 20.826], [-6.296, 20.992, 20.826], [-8.608, 20.362, 20.826], [-10.919, 19.732, 20.826], [-7.347, 24.984, 20.826], [-7.977, 22.673, 20.826], [-10.289, 22.043, 20.826], [-12.6, 21.412, 20.826], [-9.028, 26.665, 20.826], [-9.658, 24.354, 20.826], [-11.97, 23.724, 20.826], [-14.281, 23.093, 20.826], [1.057, 16.58, 20.826], [-11.339, 26.035, 20.826], [-1.884, 13.638, 20.826], [-4.195, 13.008, 20.826], [-1.254, 15.95, 20.826]]}, "structure_relaxed_by_DFT": {"cell_angstrom": [[5.883, 5.883, 0.0], [-11.766, 11.766, 0.0], [0.0, 0.0, 26.326]], "elements": ["Mg", "Mg", "O", "O", "O", "O", "O", "O", "O", "O", "Ga", "Ga", "Ga", "Ga", "Ga", "Ga", "Ga", "Ga", "O", "O", "O", "O", "O", "O", "O", "O", "Mg", "Mg", "Mg", "Mg", "O", "O", "O", "O", "O", "O", "O", "O", "Ga", "Ga", "Ga", "Ga", "Ga", "Ga", "Ga", "Ga", "O", "O", "O", "O", "O", "O", "O", "O", "Mg", "Mg", "Mg", "Mg", "O", "O", "O", "O", "O", "O", "O", "O", "Ga", "Ga", "Ga", "Ga", "Ga", "Ga", "Ga", "Ga", "O", "O", "O", "O", "O", "O", "O", "O", "Mg", "Mg", "Mg", "Mg", "O", "O", "O", "O", "O", "O", "O", "O", "Ga", "Ga", "Ga", "Ga", "Ga", "Ga", "Ga", "Ga", "O", "O", "O", "O", "O", "O", "O", "O", "Mg", "Mg", "Cu", "Cu", "Cu", "Cu", "Cu", "Cu", "Cu", "Cu", "Cu", "Cu", "Cu", "Cu", "Cu", "Cu", "Cu", "Cu", "Cu", "Cu", "Cu", "Cu", "Cu", "Cu", "Cu", "Cu", "Cu", "Cu", "Cu", "Cu", "Cu", "Cu", "Cu", "Cu", "Cu", "Cu", "Cu", "Cu", "Cu", "Cu", "Cu", "Cu", "Cu", "Cu", "Cu", "Cu", "Cu", "Cu", "Cu", "Cu", "Cu", "Cu", "Cu", "Cu", "Cu", "Cu", "Cu", "Cu", "Cu", "Cu", "Cu", "Cu", "Cu", "Cu", "Cu", "Cu", "Cu", "Cu", "Cu", "Cu", "Cu", "Cu", "Cu", "Cu", "Cu", "Cu", "Cu", "Cu", "Cu", "Cu", "Cu", "Cu", "Cu", "Cu", "Cu", "Cu", "Cu", "Cu", "Cu", "Cu", "Cu", "Cu", "Cu", "Cu", "Cu", "Cu", "Cu", "Cu", "Cu", "Cu", "Cu", "Cu", "Cu", "Cu", "Cu", "Cu", "Cu", "Cu", "Cu", "Cu", "Cu", "Cu", "Cu", "Cu"], "positions_angstrom": [[-1.439, 1.466, 5.757], [-7.322, 7.349, 5.757], [0.004, 5.614, 5.52], [-5.879, 11.498, 5.52], [-0.006, 11.727, 5.5], [-5.889, 17.61, 5.5], [0.004, 2.979, 5.5], [-5.88, 8.862, 5.5], [-0.006, 9.092, 5.522], [-5.889, 14.975, 5.522], [-7.309, 16.177, 5.784], [-1.426, 10.294, 5.784], [-1.409, 4.402, 5.764], [-7.292, 10.286, 5.764], [1.422, 4.412, 5.784], [-4.461, 10.296, 5.784], [1.407, 10.305, 5.764], [-4.476, 16.188, 5.764], [3.06, 5.731, 5.735], [-2.824, 11.614, 5.735], [-3.066, 5.73, 5.709], [-8.949, 11.613, 5.709], [2.822, 3.096, 5.731], [-3.061, 8.98, 5.731], [-2.819, 3.093, 5.712], [-8.702, 8.976, 5.712], [1.44, 1.476, 5.753], [-4.443, 7.359, 5.753], [-0.002, 7.354, 6.497], [-5.885, 13.237, 6.497], [1.621, 4.428, 7.716], [-4.262, 10.312, 7.716], [-4.273, 4.397, 7.688], [-10.156, 10.281, 7.688], [4.261, 4.395, 7.716], [-1.622, 10.278, 7.716], [-1.611, 4.428, 7.688], [-7.494, 10.312, 7.688], [-8.793, 14.712, 7.816], [-2.91, 8.828, 7.816], [2.905, 8.835, 7.774], [-2.978, 14.718, 7.774], [-2.906, 5.873, 7.773], [-8.789, 11.756, 7.773], [2.908, 5.879, 7.814], [-2.975, 11.763, 7.814], [-1.558, 7.348, 7.798], [-7.441, 13.232, 7.798], [4.197, 7.361, 7.781], [-1.686, 13.244, 7.781], [-4.199, 7.348, 7.779], [-10.082, 13.231, 7.779], [1.556, 7.36, 7.799], [-4.328, 13.243, 7.799], [0.0, 10.296, 8.787], [-5.883, 16.179, 8.787], [0.0, 4.412, 8.787], [-5.883, 10.296, 8.787], [-2.94, 8.621, 9.769], [-8.829, 14.499, 9.784], [2.934, 8.726, 9.732], [-2.945, 14.624, 9.744], [-2.934, 5.989, 9.737], [-8.823, 11.862, 9.747], [2.934, 6.086, 9.781], [-2.95, 11.983, 9.788], [-10.312, 13.211, 9.733], [-4.422, 7.327, 9.738], [1.451, 7.38, 9.777], [-4.437, 13.269, 9.783], [-1.447, 7.329, 9.771], [-7.338, 13.21, 9.786], [-1.457, 1.494, 9.743], [-7.344, 7.395, 9.743], [-0.018, 2.804, 9.896], [-5.882, 8.688, 9.903], [0.018, 8.692, 9.907], [-5.872, 14.581, 9.912], [0.02, 0.145, 9.879], [-5.859, 6.037, 9.875], [-0.026, 6.006, 9.918], [-5.91, 11.89, 9.92], [2.949, 5.894, 11.815], [-2.95, 11.819, 11.834], [-2.963, 4.41, 10.912], [-8.835, 10.3, 10.984], [-1.358, 7.491, 11.788], [-7.23, 13.342, 11.808], [-1.341, 1.377, 11.778], [-7.212, 7.282, 11.786], [1.33, 1.564, 11.842], [-4.504, 7.463, 11.826], [1.345, 7.26, 11.789], [-4.548, 13.153, 11.811], [-5.853, 17.634, 11.847], [-0.037, 11.709, 11.827], [0.034, 5.825, 11.869], [-5.934, 11.759, 11.883], [-0.051, 2.942, 11.87], [-5.916, 8.841, 11.87], [0.055, 8.86, 11.882], [-5.851, 14.73, 11.885], [1.404, 4.388, 12.038], [-4.488, 10.32, 12.062], [1.264, 10.323, 11.974], [-4.646, 16.187, 11.992], [-1.424, 10.326, 11.963], [-7.33, 16.198, 12.07], [-1.295, 4.424, 11.978], [-7.154, 10.283, 12.046], [-2.937, 8.948, 11.749], [2.932, 2.944, 11.806], [-0.624, 18.208, 14.554], [-3.594, 15.273, 14.515], [-5.903, 14.632, 14.618], [-2.334, 19.902, 14.584], [-2.955, 17.596, 14.592], [-5.267, 16.964, 14.532], [-7.581, 16.325, 14.242], [-4.057, 21.627, 14.381], [-4.643, 19.282, 14.326], [-6.963, 18.653, 14.469], [-9.284, 18.021, 14.644], [-5.776, 23.32, 14.635], [-6.342, 20.96, 14.64], [-8.64, 20.333, 14.595], [-10.95, 19.711, 14.509], [-7.336, 24.97, 13.834], [-7.941, 22.564, 13.845], [-10.246, 22.078, 14.415], [-12.611, 21.365, 14.5], [-9.006, 26.492, 14.684], [-9.75, 24.377, 13.69], [-11.953, 23.684, 14.618], [-14.277, 23.023, 14.629], [1.107, 16.485, 14.291], [-11.337, 25.96, 14.617], [-1.884, 13.571, 14.435], [-4.203, 12.956, 14.434], [-1.267, 15.906, 14.283], [0.715, 17.879, 16.594], [-2.226, 14.956, 16.556], [-4.549, 14.315, 16.653], [-0.99, 19.568, 16.69], [-1.609, 17.252, 16.632], [-3.932, 16.627, 16.655], [-6.252, 16.01, 16.63], [-2.674, 21.287, 16.559], [-3.309, 18.953, 16.65], [-5.604, 18.332, 16.59], [-7.914, 17.685, 16.618], [-4.382, 22.94, 16.665], [-4.98, 20.646, 16.624], [-7.303, 20.0, 16.684], [-9.621, 19.378, 16.684], [-6.085, 24.625, 16.659], [-6.725, 22.353, 16.676], [-8.958, 21.73, 16.592], [-11.265, 21.062, 16.598], [-7.701, 26.252, 16.673], [-8.383, 23.999, 15.763], [-10.604, 23.369, 16.638], [-12.948, 22.707, 16.684], [-9.393, 27.954, 16.65], [-9.993, 25.615, 16.712], [-12.328, 25.031, 16.684], [-2.869, 12.644, 16.628], [0.078, 15.587, 16.567], [-3.848, 11.676, 18.756], [-0.906, 14.617, 18.756], [-3.218, 13.987, 18.756], [-5.529, 13.356, 18.756], [-0.276, 16.928, 18.756], [-2.587, 16.298, 18.756], [-4.899, 15.668, 18.756], [-7.21, 15.037, 18.756], [-1.957, 18.609, 18.756], [-4.268, 17.979, 18.756], [-6.58, 17.349, 18.756], [-8.891, 16.718, 18.756], [-3.638, 20.29, 18.756], [-5.949, 19.66, 18.756], [-8.26, 19.03, 18.756], [-10.572, 18.399, 18.756], [-5.319, 21.971, 18.756], [-7.63, 21.341, 18.756], [-9.941, 20.71, 18.756], [-12.253, 20.08, 18.756], [-7.0, 23.652, 18.756], [-9.311, 23.022, 18.756], [-11.622, 22.391, 18.756], [-13.934, 21.761, 18.756], [-8.681, 25.333, 18.756], [-10.992, 24.703, 18.756], [-13.303, 24.072, 18.756], [-10.362, 27.014, 18.756], [-0.626, 18.259, 20.812], [-3.568, 15.318, 20.812], [-5.879, 14.687, 20.812], [-2.307, 19.94, 20.812], [-2.938, 17.629, 20.812], [-5.249, 16.998, 20.812], [-7.56, 16.368, 20.812], [-3.988, 21.621, 20.812], [-4.618, 19.31, 20.812], [-6.93, 18.679, 20.812], [-9.241, 18.049, 20.812], [-5.669, 23.302, 20.812], [-6.299, 20.991, 20.812], [-8.611, 20.36, 20.812], [-10.922, 19.73, 20.812], [-7.35, 24.983, 20.812], [-7.98, 22.672, 20.812], [-10.292, 22.041, 20.812], [-12.603, 21.411, 20.812], [-9.031, 26.664, 20.812], [-9.661, 24.352, 20.812], [-11.972, 23.722, 20.812], [-14.284, 23.092, 20.812], [1.055, 16.578, 20.812], [-11.342, 26.033, 20.812], [-1.887, 13.637, 20.812], [-4.198, 13.006, 20.812], [-1.257, 15.948, 20.812]]}, "run_times": ["search of a film's placings with PET-MAD (224 atoms): 248 s on 16 vCPUs (AMD EPYC).", "r²SCAN+rVV10 relaxation of a slab, 5 runs (112 to 224 atoms): 60 to 1,511 s each on 16 vCPUs (AMD EPYC, Intel Xeon).", "r²SCAN+rVV10 levels of a slab (224 atoms): 560 s on 16 vCPUs (AMD EPYC)."]}